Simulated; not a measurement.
{"material": "monolayer PbI₂ on Ru(0001)", "family": "contacts to monolayer semiconductors", "design": {"channel": "PbI2", "contact": "Ru", "face": null}, "system": "monolayer PbI₂ on Ru(0001)", "channel": "PbI₂", "contact": "Ru", "contact_structure": "hcp", "contact_face": "(0001)", "method": "One unstrained sheet on a slab of the contact, relaxed in r²SCAN+rVV10 by our DFT code, with 0.1 eV of Gaussian smearing, from a structure that the learned potential PET-MAD had chosen and relaxed. The Fermi level and the electrostatic potential are from r²SCAN+rVV10 single points in our DFT code. The work of separation is from r²SCAN+rVV10 single points on the whole and its two parts, in our DFT code. The free sheet's HSE06 band edges, from our DFT code, with spin–orbit shifts from HSE06 runs with and without the coupling in our DFT code, are placed by the electrostatic potential at the sheet's innermost atoms. The values are the cells' weighted mean. The check against measurements used spin–orbit shifts from r²SCAN+rVV10 in VASP, and wasn't repeated with the shifts that are used here.", "check_against_measurements": {"summary": "Against published spectra of 18 monolayers on clean conductors (such as those of Bruix et al.), hole barriers were 0.20 eV off (root mean square, and 0.64 at worst), and the change from one channel to another 0.13 eV off, while three monolayer transistors' electron barriers (Xing et al. and Liu et al.) were 0.16 to 0.63 eV under the calculated ones. The change from one contact to another is much less sure: in those spectra it was 0.23 eV off, no better than predicting no change (0.20), and in devices, mostly of thicker flakes that were calculated as one sheet, it was 0.34 eV off against 0.42, a gain that rests on one laboratory's series, with only 5 of 14 large calculated changes measured at half their size or more. One more measured contact gave no result, as its relaxation didn't settle. A later comparison, with one spectrum each of MoSSe, WSSe, PtTe₂, phosphorene, arsenene and PbI₂ (such as that of Sakano et al.), was worse: their hole barriers were 0.38 eV off (0.73 for phosphorene), and a change of channel 0.41 eV, against 0.73 for predicting none. Beyond those, only the dichalcogenides of Mo and W, PtSe₂, InSe and GaSe were compared. The other properties, the metallic compounds and most of the other contacts weren't.", "properties": {"electron barrier": {"bar": "missed, with an error of 0.23 eV in a change of contact in spectra, against 0.20 for predicting no change, though it met the bar in devices and, over all the spectra, for a change of channel", "least_change_taken_as_resolved": "0.45 eV"}, "hole barrier": {"bar": "missed, with an error of 0.23 eV in a change of contact in spectra, against 0.20 for predicting no change, though it met the bar in devices and, over all the spectra, for a change of channel", "least_change_taken_as_resolved": "0.45 eV"}}, "failed": {"a barrier's change between two contacts, against spectra": "an error in a change of 0.23 eV, against a bar of 0.40 and 0.20 for predicting no change, though it beat that against devices"}}, "limits": "This is an ideal, clean and static contact to an undoped sheet, unlike a metal that is evaporated straight onto one. The free sheet's edges are moved rigidly, which leaves out the contact's screening of the gap and the mixing of their states. Barriers read from transistors can be far lower. Only pure Fe, Co and Ni have spin, and no charge density wave is looked for, though a contact's free top layer can relax into one. The sheet can shift one thin slab's work function by up to about 0.3 eV.", "caution": "Some of these results are doubtful; see the notes after them.", "definitions": "The electron barrier is the sheet's conduction edge less the Fermi level, and the hole barrier the Fermi level less its valence edge. The spacing is between the two facing planes of atoms. The work of separation parts the two without letting either relax.", "free_sheet": {"structure": "1T", "lattice_A": [4.556, 4.556], "ionisation_energy_eV": 6.732, "electron_affinity_eV": 4.278}, "values": {"electron_barrier_eV": -0.052, "hole_barrier_eV": 2.506, "work_function_of_slab_underside_eV": 5.22, "vacuum_level_change_on_adding_sheet_eV": -1.048, "rigid_work_of_separation_J_per_m2": 0.598, "spacing_between_outer_planes_A": 2.866}, "cells": [{"contact_thickness": "5 planes", "contact_strains": [-0.0245, -0.0245], "area_A2": 17.97, "weight": 0.5, "values": {"electron_barrier_eV": -0.043, "hole_barrier_eV": 2.497, "work_function_of_slab_underside_eV": 5.214, "vacuum_level_change_on_adding_sheet_eV": -1.03, "rigid_work_of_separation_J_per_m2": 0.602, "spacing_between_outer_planes_A": 2.873}, "largest_force_eV_per_A": 0.014, "structure_from_learned_potential": {"cell_A": [[4.556, 0.0, 0.0], [-2.278, 3.945, 0.0], [0.0, 0.0, 29.227]], "symbols": ["I", "Pb", "I", "Ru", "Ru", "Ru", "Ru", "Ru", "Ru", "Ru", "Ru", "Ru", "Ru", "Ru", "Ru", "Ru", "Ru", "Ru"], "positions_A": [[2.29, 3.952, 22.227], [2.286, 6.584, 20.337], [4.571, 5.264, 18.406], [0.005, -0.002, 15.508], [2.283, 1.313, 15.594], [0.006, 2.628, 15.509], [-0.759, 1.315, 13.443], [1.519, 2.63, 13.443], [1.519, 0.0, 13.443], [0.0, 0.0, 11.266], [2.278, 1.315, 11.266], [0.0, 2.63, 11.266], [-0.759, 1.315, 9.091], [1.519, 2.63, 9.091], [1.519, 0.0, 9.091], [0.0, 0.0, 7.0], [2.278, 1.315, 7.0], [0.0, 2.63, 7.0]]}, "structure_after_dft": {"cell_A": [[4.556, 0.0, 0.0], [-2.278, 3.945, 0.0], [0.0, 0.0, 29.227]], "symbols": ["I", "Pb", "I", "Ru", "Ru", "Ru", "Ru", "Ru", "Ru", "Ru", "Ru", "Ru", "Ru", "Ru", "Ru", "Ru", "Ru", "Ru"], "positions_A": [[2.288, 3.951, 22.228], [2.288, 6.582, 20.331], [4.565, 5.266, 18.397], [-0.0, 0.0, 15.496], [2.278, 1.315, 15.579], [0.0, 2.63, 15.495], [-0.759, 1.315, 13.436], [1.519, 2.63, 13.436], [1.519, 0.0, 13.436], [0.0, 0.0, 11.26], [2.278, 1.315, 11.26], [0.0, 2.63, 11.26], [-0.759, 1.315, 9.095], [1.519, 2.63, 9.095], [1.519, 0.0, 9.095], [0.0, 0.0, 7.007], [2.278, 1.315, 7.007], [0.0, 2.63, 7.007]]}}, {"contact_thickness": "6 planes", "contact_strains": [-0.0245, -0.0245], "area_A2": 17.97, "weight": 0.5, "values": {"electron_barrier_eV": -0.062, "hole_barrier_eV": 2.516, "work_function_of_slab_underside_eV": 5.227, "vacuum_level_change_on_adding_sheet_eV": -1.066, "rigid_work_of_separation_J_per_m2": 0.595, "spacing_between_outer_planes_A": 2.86}, "largest_force_eV_per_A": 0.017, "structure_from_learned_potential": {"cell_A": [[4.556, 0.0, 0.0], [-2.278, 3.945, 0.0], [0.0, 0.0, 31.387]], "symbols": ["I", "Pb", "I", "Ru", "Ru", "Ru", "Ru", "Ru", "Ru", "Ru", "Ru", "Ru", "Ru", "Ru", "Ru", "Ru", "Ru", "Ru", "Ru", "Ru", "Ru"], "positions_A": [[0.023, 2.642, 24.387], [0.016, 5.269, 22.498], [2.299, 3.952, 20.566], [0.005, -0.002, 17.755], [2.284, 1.313, 17.671], [0.005, 2.629, 17.67], [-0.759, 1.315, 15.605], [1.519, 2.63, 15.605], [1.519, 0.0, 15.605], [0.0, 0.0, 13.424], [2.278, 1.315, 13.424], [0.0, 2.63, 13.424], [-0.759, 1.315, 11.272], [1.519, 2.63, 11.272], [1.519, 0.0, 11.272], [0.0, 0.0, 9.091], [2.278, 1.315, 9.091], [0.0, 2.63, 9.091], [-0.759, 1.315, 7.0], [1.519, 2.63, 7.0], [1.519, 0.0, 7.0]]}, "structure_after_dft": {"cell_A": [[4.556, 0.0, 0.0], [-2.278, 3.945, 0.0], [0.0, 0.0, 31.387]], "symbols": ["I", "Pb", "I", "Ru", "Ru", "Ru", "Ru", "Ru", "Ru", "Ru", "Ru", "Ru", "Ru", "Ru", "Ru", "Ru", "Ru", "Ru", "Ru", "Ru", "Ru"], "positions_A": [[0.012, 2.636, 24.358], [0.013, 5.267, 22.461], [2.289, 3.951, 20.538], [-0.0, 0.0, 17.739], [2.278, 1.315, 17.647], [-0.0, 2.63, 17.65], [-0.759, 1.315, 15.595], [1.519, 2.63, 15.595], [1.519, 0.0, 15.595], [0.0, 0.0, 13.437], [2.278, 1.315, 13.437], [0.0, 2.63, 13.437], [-0.759, 1.315, 11.255], [1.519, 2.63, 11.255], [1.519, 0.0, 11.255], [0.0, 0.0, 9.102], [2.278, 1.315, 9.102], [0.0, 2.63, 9.102], [-0.759, 1.315, 7.021], [1.519, 2.63, 7.021], [1.519, 0.0, 7.021]]}}], "notes_on_the_results": {"notes": ["some of the sheet's atoms lie about a bond's length from the contact's, so mixed states may lie in its gap"]}, "run_times": ["starting structure from the learned potential PET-MAD, 2 runs (18 to 21 atoms): 19 to 24 s each on 16 vCPUs (AMD EPYC).", "r²SCAN+rVV10 relaxation in our DFT code, 2 runs (18 to 21 atoms): 34 to 76 s each on 16 vCPUs (AMD EPYC).", "r²SCAN+rVV10 single point in our DFT code, 2 runs (18 to 21 atoms): 41 to 43 s each on 16 vCPUs (AMD EPYC).", "r²SCAN+rVV10 single points on the whole and its two parts in our DFT code, 2 runs (18 to 21 atoms): 68 to 77 s each on 16 vCPUs (AMD EPYC, Intel Xeon).", "HSE06 run on the free sheet of PbI₂ for its spin–orbit shifts, without the coupling, started from r²SCAN, in our DFT code (3 atoms): 760 s on 16 vCPUs (Intel Xeon).", "HSE06 run on the free sheet of PbI₂ for its spin–orbit shifts, with the coupling, started from r²SCAN, in our DFT code (3 atoms): 3,174 s on 16 vCPUs (Intel Xeon)."]}